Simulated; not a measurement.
{"property": "binding of a point defect to a dislocation", "host": "InP", "host_structure": "zinc-blende", "dislocation": "30° Shockley partial", "burgers_vector": "1/6⟨112⟩, 2.41 Å long", "line": "⟨110⟩", "glide_plane": "{111}", "core": "P core", "form": "glide set, with its core atoms paired along the line", "defect": "Ga in place of P", "series": ["Substitutes for P, and its vacancy, at the 30° Shockley partial (P core) in InP, by defect", "Ga in place of P at the dislocations of InP, by dislocation"], "definition": "The defect's energy in the perfect crystal less that at its best place found at the core, each over the same cell without it, so that a positive value means attraction. The defect is defined by the atoms added and removed, and may take any shape. The main value has the Fermi level at the middle of each method's own gap, and on each side the charge that HSE06 makes stable there, among those found. The cores' own bands keep their filling.", "cell": "A periodic cell of 576 atoms, 16.7 Å long along the line, has two straight dislocations of opposite sign, joined by a ribbon of intrinsic stacking fault. Each lies 20 Å from the nearest other, and the cell was strained to cancel its mean stress, except along the line. The two cores are chemically unlike, and can carry opposite charges, which shifts each one's electrostatic potential. One dislocation takes the defect.", "method": "Plane-wave PAW DFT in our DFT code, at 0 K, with no vibrations or spin–orbit coupling. Every run has a cutoff of 330 eV (the middle of its fade, and below the program's default for many elements) and Gaussian smearing of 0.01 eV. r²SCAN relaxed the structures, at its own lattice. The values in HSE06 and a dielectric-dependent r²SCAN hybrid (10.3% exact exchange, which is 1/ε∞ in r²SCAN) are single points on those. Each supercell's energy follows our DFT code's search for lower electronic states, magnetic ones included. The reference is a perfect supercell of 576 atoms with the same length along the line. Forces are under 0.02 eV/Å, at the k-point (¼, ¼, ¼). Charged cells have Kumagai and Oba's correction, with r²SCAN's static permittivity (a mean of 12.7), and the two cells are aligned by the potential at the atoms farthest from the cores. A charge counts only where our own test finds its carriers bound to the defect, and not spread through the cell or along a core. A carrier that only a hybrid's own relaxation would trap is missed.", "search": "At the core the learned potential PET-MAD made 64 relaxations, from unlike sites and from random leaps. At each charge of the main search another learned potential relaxed 44 starts. DFT relaxed 19 structures: the lowest of those and some sites picked for their strain or bonding, and at other charges its own lowest and some with a bond opened. The perfect crystal was searched likewise, with 11 in DFT.", "known_errors": "This kind of calculation missed its small check against measurements. In Si, r²SCAN binds neutral O 44% and neutral B 90% more strongly than measured, and neutral Au 53% more weakly, though measurements average over sites. A weaker check of sites, mostly against images of nitride alloys, passed with 9 of 10: in eight cases in GaN, AlN and diamond (four from one experiment) r²SCAN puts the solute on the observed side of the core, as its size alone would, and in GaN it picks the dislocation that gathers more Al, but not the one that gathers more Mg. Binding energies in other hosts, and the charge levels, are unchecked. In 15 repeats, a cell with 1.8 times the atoms changed r²SCAN's binding by 0.025 eV (3%) on average, and by up to 0.08 eV (20%) for a charged dopant in GaAs. In 5, a longer line changed it by 0.016 eV (1%) on average. In 29 random cases, two searches from different seeds, one twice as wide and neither with exchanges of atoms, gave main values within 0.05 eV in 25. For a vacancy and an interstitial in SiC they differed by 0.6 and 0.7 eV (19 and 66%). In 6 cases the energy at some charge differed by over 0.1 eV, so the other charges and the levels are less sure. On 67 bindings in 14 semiconductors, r²SCAN in VASP differed by 0.024 eV (2%) on average, and at most by 0.18 eV (43%), for Cu in InP. That leaves out five in which VASP ended in another spin state, and those in which it gave no value. In 58 tests of r²SCAN, PBEsol and RPBE on small cells, these settings gave forces within 0.5% of those at 600 eV with the default cores.", "charge": {"at_the_core": 0, "in_the_perfect_crystal": 0}, "binding_energy_eV": {"r²SCAN": 1.3, "HSE06": 1.41, "dielectric-dependent r²SCAN hybrid": 1.34}, "agreement": "All find attraction. They span 0.11 eV, or 8% of their mean size.", "by_charge": {"+2": {"r²SCAN at the core": "changes the other dislocation's bonds, probably by passing carriers to it", "r²SCAN in the perfect crystal": "4 In at 2.59–2.95 Å, 0.0 μB, and metastable, as freeing carriers to a band gains 0.26 eV"}, "+1": {"r²SCAN at the core": "changes the other dislocation's bonds, probably by passing carriers to it", "r²SCAN in the perfect crystal": "4 In at 2.71 Å, 3.0 μB"}, "0": {"r²SCAN at the core": "1 P + 3 In at 2.38–2.89 Å, 0.0 μB", "r²SCAN in the perfect crystal": "4 In at 2.62–2.65 Å, 2.0 μB", "binding_eV": {"r²SCAN": 1.3, "HSE06": 1.41}}, "−1": {"r²SCAN at the core": "1 P + 3 In at 2.41–2.71 Å, 1.0 μB", "r²SCAN in the perfect crystal": "4 In at 2.56–2.58 Å, 1.0 μB", "binding_eV": {"r²SCAN": 1.25, "HSE06": 1.31}}, "−2": {"r²SCAN at the core": "1 P + 3 In at 2.44–2.58 Å, 0.0 μB", "r²SCAN in the perfect crystal": "4 In at 2.51–2.52 Å, 0.0 μB", "binding_eV": {"r²SCAN": 1.2, "HSE06": 1.25}}}, "charge_levels": {"about": "Transitions between the charges that count, in eV above the perfect crystal's valence edge, so with no shallow, hydrogen-like ones. HSE06 has only the charges that r²SCAN makes stable, or nearly so, in or near its gap, at the core or in the crystal. The core's are given only within the window in which the clean core stays neutral, as judged by the clean array's bands and by opening a bond to trap two carriers.", "r²SCAN": {"crystal's_gap": 1.03, "in_the_perfect_crystal": {"+1/0": 0.26, "0/−1": 0.54, "−1/−2": 0.87}, "window": [0.49, 0.99], "at_the_core": {"0/−1": 0.6, "−1/−2": 0.91}, "binding_eV_with_the_Fermi_level_at_the_window's_ends": [1.3, 1.2]}, "HSE06": {"crystal's_gap": 1.36, "in_the_perfect_crystal": {"+1/0": 0.52, "0/−1": 0.77, "−1/−2": 1.09}, "window": [0.55, 1.29], "at_the_core": {"0/−1": 0.87, "−1/−2": 1.15}, "binding_eV_with_the_Fermi_level_at_the_window's_ends": [1.41, 1.25]}}, "by_place": {"about": "r²SCAN's binding at each unlike place that it relaxed, with the charge 0 there and in the perfect crystal.", "columns": ["x from the core's middle (Å)", "y", "the clean site's volume (% over the crystal's)", "nearest atoms", "binding (eV)"], "rows": [[-0.4, -0.7, -3.5, "1 P + 3 In at 2.38–2.89 Å, with 0 μB, for 2 in the crystal", 1.3], [-0.2, -0.6, -4.3, "1 P + 3 In at 2.39–2.90 Å, with 0 μB, for 2 in the crystal", 1.24], [-2.0, 3.0, 5.9, "4 In at 2.62–2.79 Å, with 0 μB, for 2 in the crystal", 0.82], [1.2, -3.8, -5.0, "4 In at 2.53–2.70 Å, with 0 μB, for 2 in the crystal", 0.01], [10.0, 9.9, 0.0, "4 In at 2.59–2.65 Å, with 0 μB, for 2 in the crystal", -0.05, "between the dislocations"]]}, "structures_in_r²SCAN": {"about": "Of the main states. Atoms are given in Å from the guest, with z along the line, and at the core y normal to {111}. The crystal's nearest neighbours are 2.56 Å apart. A Löwdin charge depends on its basis, and suits only a comparison of the two places.", "clean_core": {"period_ang": 8.35, "in_8.35_ang_of_line": {"rings_of_3_4_5_or_7_atoms": {"5": 3}, "atoms_without_their_four_usual_neighbours": {"P bonded to 3 In and 1 P": 2}}, "shortest_and_longest_bonds_ang": {"In–P": [2.51, 2.68], "P–P": [2.24, 2.24]}, "least_and_greatest_bond_angle_deg": [89, 127]}, "at_the_core": {"ang_from_the_core's_middle": 0.8, "side": "the extra half-plane's (compressed)", "clean_site's_Voronoi_volume_percent_over_the_crystal's": -3.5, "clean_site's_neighbours": {"In": 3, "P": 1}, "electron's_potential_energy_at_the_clean_site_over_the_far_atoms'_eV": -0.64, "nearest_atoms": "1 P + 3 In at 2.38–2.89 Å", "ang_off_its_site": 0.38, "host_atoms_that_moved_over_0.3_bonds": 0, "Lowdin_charge_e": -0.15, "moment_added_to_the_cell_muB": 0.0, "atoms": ["Ga 0.00 0.00 0.00", "P 0.21 0.12 -2.37", "In 0.06 -2.35 1.12", "In 2.20 1.35 0.81", "In -1.92 1.36 1.68", "P -3.06 0.31 -0.42", "In -2.02 1.26 -2.59", "P 1.41 -3.28 -0.88", "In 0.17 -2.38 -2.89", "P 3.59 0.35 -1.16", "In -3.37 -2.27 -0.59", "In 2.35 1.20 -3.26", "P -2.29 -3.23 1.47", "P 2.12 3.85 0.36", "In 3.70 -2.22 -1.07", "P 3.35 0.37 2.95"]}, "in_the_perfect_crystal": {"nearest_atoms": "4 In at 2.62–2.65 Å", "ang_off_its_site": 0.02, "host_atoms_that_moved_over_0.3_bonds": 0, "Lowdin_charge_e": -0.33, "moment_added_to_the_cell_muB": 2.0, "guest's_Hirshfeld_moment_muB": 0.5, "relaxation_volume_from_the_cell's_pressure_ang3": 8.8, "atoms": ["Ga 0.00 0.00 0.00", "In 2.44 0.95 0.11", "In -0.09 -2.62 -0.11", "In -1.29 0.79 -2.17", "In -1.17 0.95 2.18", "P 3.58 0.03 -2.03", "P 1.17 -3.38 2.04", "P -1.22 3.37 -2.08", "P -3.59 0.02 2.08", "P -0.01 -0.01 -4.23", "P 0.01 0.01 4.23", "P 1.20 -3.45 -2.14", "P 3.66 0.02 2.14", "P 2.44 3.49 0.02", "P -2.48 -3.46 -0.02", "P -1.22 3.49 2.12", "P -3.70 -0.02 -2.12"]}}, "run_times": ["r²SCAN relaxation of the host alone in the dipole's cell, with a search for lower electronic states, in our DFT code (576 atoms): 53 s on one H100.", "a search of a defect's sites and shapes, with the learned potential PET-MAD, 2 runs (576 atoms): 171 to 233 s each on 16 vCPUs (AMD EPYC).", "r²SCAN relaxation of the defect in the dipole's cell, with a search for lower electronic states, in our DFT code, 19 runs (576 atoms): 56 to 303 s each on one H100.", "relaxations with a learned potential, and not DFT, 10 runs (576 atoms): 3 to 12 s each on one shared H100.", "r²SCAN relaxation of the host after the guest has left, in the dipole's cell, with a search for lower electronic states, in our DFT code (576 atoms): 52 s on one H100.", "HSE06 single point of the defect in the dipole's cell, with a search for lower electronic states, in our DFT code, 3 runs (576 atoms): 127 to 140 s each on one H100.", "HSE06 single point of the host alone in the dipole's cell, with a search for lower electronic states, in our DFT code (576 atoms): 116 s on one H100.", "r²SCAN relaxation of carriers that the clean core traps, in the dipole's cell, with a search for lower electronic states, in our DFT code, 2 runs (576 atoms): 64 to 370 s each on one H200.", "HSE06 single point of carriers that the clean core traps, in the dipole's cell, with a search for lower electronic states, in our DFT code (576 atoms): 123 s on one H100.", "dielectric-dependent r²SCAN hybrid single point of the defect in the dipole's cell, with a search for lower electronic states, in our DFT code (576 atoms): 163 s on one H100.", "dielectric-dependent r²SCAN hybrid single point of the host alone in the dipole's cell, with a search for lower electronic states, in our DFT code (576 atoms): 146 s on one H200.", "r²SCAN relaxation of the host alone in the perfect supercell, with a search for lower electronic states, in our DFT code (576 atoms): 46 s on one H100.", "r²SCAN relaxation of the defect in the perfect supercell, with a search for lower electronic states, in our DFT code, 8 runs (576 atoms): 74 to 721 s each on one H200.", "r²SCAN relaxation of the defect in the perfect supercell, with a search for lower electronic states, in our DFT code, 3 runs (576 atoms): 51 to 650 s each on one H100.", "HSE06 single point of the defect in the perfect supercell, with a search for lower electronic states, in our DFT code, 4 runs (576 atoms): 110 to 261 s each on one H200.", "HSE06 single point of the host alone in the perfect supercell, with a search for lower electronic states, in our DFT code (576 atoms): 111 s on one H200.", "HSE06 single point of the defect in the perfect supercell, with a search for lower electronic states, in our DFT code (576 atoms): 135 s on one H100.", "dielectric-dependent r²SCAN hybrid single point of the defect in the perfect supercell, with a search for lower electronic states, in our DFT code (576 atoms): 180 s on one H200.", "dielectric-dependent r²SCAN hybrid single point of the host alone in the perfect supercell, with a search for lower electronic states, in our DFT code (576 atoms): 148 s on one H200."]}